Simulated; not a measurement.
{"material": "amorphous Si₀.₈In₀.₂O₁.₉ on Si", "family": "amorphous insulators on silicon, germanium and other cubic channels", "design": {"channel": "Si", "host": "Si", "guest": "In", "share": 0.2, "nitrogen": 0}, "what": "one periodic stack of amorphous Si₀.₈In₀.₂O₁.₉ and Si(001), with two interfaces", "formula": "In8O92Si120", "method": "A stack is periodic, with two abrupt interfaces on Si(001), and has no native oxide, interlayer, hydrogen or fixed charge. The insulator has just enough extra anions to take the electrons of the faces' cut bonds. The insulator was melted and quenched between the faces by the learned potential PET-MAD, with every mass set to 25 u, under restraints that keep the channel whole, its back bonds free of anions, the anions apart and the film unpolarised. Then r²SCAN relaxed it for up to about eight steps at one k-point, with the channel's inner planes held, and lined up the two sides by the potentials at their atoms. The insulator's edges are medians over 6 cells of the glass alone, which PET-MAD quenched and r²SCAN relaxed. They are from PBE0 with 1/ε∞ of exact exchange, in one snapshot of PET-MAD's zero-point and 300 K vibrations. The channel's edges are HSE06's at r²SCAN's lattice, with the valence edge raised as spin–orbit coupling raises r²SCAN's. The code is our DFT code, but for the channel's lattice and spin–orbit shift and the glass's ε∞, which are VASP's.", "check_against_measurements": {"summary": "This method failed its check, against internal photoemission from one group on 12 channels and photoemission from seven groups on silicon. Between channels, a change in the insulator's conduction edge over the channel's valence edge was 0.68 eV off (root mean square), where 0.5 was allowed and predicting no change gives 0.70. A change of insulator was 0.69 eV off for electrons, against 0.64, and 0.87 for holes, against 0.92. Without silica, both were about twice as far off as predicting no change. Against internal photoemission, the conduction edges of insulators other than silica lay 0.5 eV too low on silicon, on average, and 0.5 eV too high on germanium. Barriers for holes were 0.7 eV too high on average, and Al₂O₃'s and HfO₂'s on silicon 0.9 to 2.3 eV too high. Nine of the alloy channels weren't compared, SiGe among them. The channel's gap, which the barrier for electrons subtracts, is unchecked, as are the density, the permittivity and the bonds.", "properties": {}}, "caveats": ["The potential feels no long-range field, and it sets where the ions near the interface end up, and so the interface's dipole. Melting eight pairs again in r²SCAN moved their mean barriers by up to 0.7 eV, and the standard errors leave that out.", "A stack has a gap if r²SCAN gives it over 0.3 eV at its one k-point. The others are averaged in, and the mean is unsound if they are the majority.", "By our own rule, a cell is partly crystallised if its cations' strongest Bragg peak is over half a perfect crystal's. Glassy ones have 0.15 to 0.4 of it, and some lie between.", "The hybrid's gaps of these glasses can miss those of real films by about 2 eV either way. Silica's is 9.9 eV against a measured 8.9 (Afanas'ev and Stesmans, 2000)."], "against_photoemission": "This very pair wasn't compared. In the check's SiO₂ on Si, the insulator's conduction edge over the channel's valence edge is 0.11 eV below the median of 3 series of measurements (whose values span 0.2 eV), and the barrier for holes is 1.13 eV above the median of 5 series of measurements (whose values span 0.5 eV). This design may miss by another amount.", "this_stack": {"electron_barrier_ev": 1.686, "hole_barrier_ev": 4.289, "r2scan_gap_at_one_k_point_ev": 0.479}, "mean_of_all_stacks": {"electron_barrier_ev": null, "hole_barrier_ev": null, "percent_with_a_gap": 20.0}, "partly_crystallised": false, "strongest_bragg_peak_of_the_cations": 0.299, "mean_atom_of_the_channel_faces": {"bonds_to_insulator_anions": 2.125, "bonds_to_insulator_cations": 0.0, "bonds_along_the_face": 0.0, "share_with_under_four_bonds": 0.0}, "largest_force_left_ev_angstrom": 0.089, "quench_ps": 13.8, "structure_from_learned_potential": {"lattice_angstrom": [[10.88, 0.0, 0.0], [0.0, 10.88, 0.0], [0.0, 0.0, 31.384]], "sites_fractional": [["Si", 0.9702, 0.9911, 0.4311], ["Si", 0.2803, 0.2631, 0.435], ["Si", 0.0304, 0.5159, 0.4392], ["Si", 0.1859, 0.7622, 0.4512], ["Si", 0.5186, 0.0192, 0.4304], ["Si", 0.7163, 0.2336, 0.4354], ["Si", 0.4757, 0.4762, 0.4311], ["Si", 0.7825, 0.7706, 0.4337], ["Si", 0.1284, 0.3703, 0.3941], ["Si", 0.3779, 0.1256, 0.3883], ["Si", 0.1202, 0.8774, 0.3916], ["Si", 0.3817, 0.6092, 0.3842], ["Si", 0.6212, 0.3748, 0.3889], ["Si", 0.8628, 0.1315, 0.3902], ["Si", 0.6293, 0.8708, 0.3915], ["Si", 0.8847, 0.6205, 0.3932], ["Si", 0.9993, 0.2508, 0.3488], ["Si", 0.2489, 0.9987, 0.3478], ["Si", 0.0011, 0.7485, 0.3474], ["Si", 0.2431, 0.4949, 0.3463], ["Si", 0.5005, 0.2503, 0.3451], ["Si", 0.7473, 0.9994, 0.3464], ["Si", 0.5011, 0.7502, 0.3474], ["Si", 0.7524, 0.5017, 0.3486], ["Si", 0.125, 0.125, 0.3033], ["Si", 0.375, 0.375, 0.3033], ["Si", 0.125, 0.625, 0.3033], ["Si", 0.375, 0.875, 0.3033], ["Si", 0.625, 0.125, 0.3033], ["Si", 0.875, 0.375, 0.3033], ["Si", 0.625, 0.625, 0.3033], ["Si", 0.875, 0.875, 0.3033], ["Si", 0.0, 0.0, 0.26], ["Si", 0.25, 0.25, 0.26], ["Si", 0.0, 0.5, 0.26], ["Si", 0.25, 0.75, 0.26], ["Si", 0.5, 0.0, 0.26], ["Si", 0.75, 0.25, 0.26], ["Si", 0.5, 0.5, 0.26], ["Si", 0.75, 0.75, 0.26], ["Si", 0.125, 0.375, 0.2167], ["Si", 0.375, 0.125, 0.2167], ["Si", 0.125, 0.875, 0.2167], ["Si", 0.375, 0.625, 0.2167], ["Si", 0.625, 0.375, 0.2167], ["Si", 0.875, 0.125, 0.2167], ["Si", 0.625, 0.875, 0.2167], ["Si", 0.875, 0.625, 0.2167], ["Si", 0.0, 0.25, 0.1733], ["Si", 0.25, 0.0, 0.1733], ["Si", 0.0, 0.75, 0.1733], ["Si", 0.25, 0.5, 0.1733], ["Si", 0.5, 0.25, 0.1733], ["Si", 0.75, 0.0, 0.1733], ["Si", 0.5, 0.75, 0.1733], ["Si", 0.75, 0.5, 0.1733], ["Si", 0.125, 0.125, 0.13], ["Si", 0.375, 0.375, 0.13], ["Si", 0.125, 0.625, 0.13], ["Si", 0.375, 0.875, 0.13], ["Si", 0.625, 0.125, 0.13], ["Si", 0.875, 0.375, 0.13], ["Si", 0.625, 0.625, 0.13], ["Si", 0.875, 0.875, 0.13], ["Si", 0.004, 0.992, 0.0876], ["Si", 0.2531, 0.2475, 0.0839], ["Si", 0.9976, 0.5013, 0.0868], ["Si", 0.2512, 0.7498, 0.0848], ["Si", 0.497, 0.0018, 0.0853], ["Si", 0.7508, 0.2525, 0.0869], ["Si", 0.4937, 0.5052, 0.0852], ["Si", 0.7531, 0.7479, 0.0885], ["Si", 0.1269, 0.3837, 0.0426], ["Si", 0.3775, 0.1227, 0.0374], ["Si", 0.1166, 0.8617, 0.0411], ["Si", 0.3707, 0.6298, 0.0372], ["Si", 0.632, 0.3877, 0.0454], ["Si", 0.8713, 0.1135, 0.0478], ["Si", 0.6287, 0.872, 0.0467], ["Si", 0.8736, 0.6271, 0.0437], ["Si", 0.9842, 0.1941, 0.9932], ["Si", 0.21, 0.0132, 0.9995], ["Si", 0.9823, 0.7451, 0.9926], ["Si", 0.2167, 0.5223, 0.9961], ["Si", 0.5264, 0.2569, 0.001], ["Si", 0.7791, 0.9634, 0.0043], ["Si", 0.5248, 0.7438, 0.001], ["Si", 0.7287, 0.5337, 0.9981], ["O", 0.1343, 0.6233, 0.4475], ["O", 0.4301, 0.067, 0.9239], ["O", 0.7026, 0.1186, 0.5356], ["Si", 0.1777, 0.884, 0.5371], ["O", 0.1142, 0.3272, 0.7275], ["O", 0.2952, 0.3286, 0.5953], ["O", 0.5631, 0.8934, 0.8336], ["O", 0.0642, 0.6335, 0.6314], ["Si", 0.7503, 0.1563, 0.9426], ["O", 0.8397, 0.7909, 0.6727], ["O", 0.4368, 0.6654, 0.8415], ["O", 0.279, 0.7879, 0.6363], ["Si", 0.5641, 0.036, 0.8153], ["O", 0.9899, 0.4404, 0.8777], ["Si", 0.9501, 0.5614, 0.6071], ["O", 0.0206, 0.0742, 0.4702], ["O", 0.3237, 0.0763, 0.6099], ["O", 0.3836, 0.8555, 0.8892], ["O", 0.727, 0.1366, 0.6195], ["O", 0.569, 0.3011, 0.7935], ["O", 0.4695, 0.1172, 0.8436], ["O", 0.4381, 0.3484, 0.974], ["O", 0.4532, 0.9683, 0.4735], ["O", 0.3288, 0.87, 0.5374], ["O", 0.9282, 0.0828, 0.851], ["Si", 0.1769, 0.3662, 0.7716], ["O", 0.8491, 0.4762, 0.7201], ["Si", 0.6165, 0.6468, 0.499], ["O", 0.1051, 0.1105, 0.9819], ["O", 0.5171, 0.0255, 0.7667], ["O", 0.9279, 0.92, 0.7391], ["Si", 0.185, 0.6983, 0.6093], ["O", 0.7959, 0.4786, 0.9566], ["O", 0.8908, 0.8698, 0.9981], ["O", 0.5299, 0.7626, 0.5098], ["O", 0.6963, 0.5258, 0.7805], ["O", 0.0981, 0.0908, 0.7183], ["O", 0.6223, 0.6372, 0.9846], ["Si", 0.3368, 0.2137, 0.627], ["Si", 0.9565, 0.3959, 0.8309], ["O", 0.8055, 0.9363, 0.5789], ["In", 0.8687, 0.2549, 0.6193], ["O", 0.0126, 0.4681, 0.5728], ["O", 0.8461, 0.3099, 0.5578], ["In", 0.3266, 0.7766, 0.7025], ["O", 0.744, 0.0125, 0.9562], ["O", 0.239, 0.1083, 0.8722], ["O", 0.8412, 0.2985, 0.8291], ["Si", 0.1148, 0.1361, 0.5041], ["O", 0.0792, 0.3125, 0.8108], ["Si", 0.2923, 0.4534, 0.5664], ["O", 0.7046, 0.0864, 0.8179], ["O", 0.4612, 0.9199, 0.6914], ["Si", 0.8027, 0.1619, 0.8473], ["O", 0.1986, 0.4376, 0.5265], ["Si", 0.3768, 0.1468, 0.8828], ["O", 0.6103, 0.3375, 0.5519], ["O", 0.0348, 0.3308, 0.0038], ["Si", 0.0769, 0.9557, 0.739], ["Si", 0.0533, 0.4024, 0.5288], ["O", 0.6868, 0.8918, 0.7292], ["O", 0.5498, 0.5532, 0.4664], ["Si", 0.5204, 0.5824, 0.8774], ["O", 0.4827, 0.2394, 0.6387], ["Si", 0.767, 0.4659, 0.6773], ["O", 0.0546, 0.2522, 0.5275], ["Si", 0.5744, 0.243, 0.6784], ["O", 0.3334, 0.7609, 0.4613], ["In", 0.7568, 0.7906, 0.6141], ["O", 0.2327, 0.1861, 0.4765], ["O", 0.8769, 0.8814, 0.4473], ["Si", 0.1179, 0.2168, 0.691], ["Si", 0.5439, 0.615, 0.6501], ["O", 0.7313, 0.1781, 0.8924], ["In", 0.3301, 0.6401, 0.7754], ["O", 0.1971, 0.5061, 0.7816], ["O", 0.0138, 0.2338, 0.6563], ["O", 0.46, 0.4793, 0.7781], ["O", 0.6981, 0.3318, 0.6735], ["O", 0.6446, 0.5743, 0.5421], ["Si", 0.3886, 0.9259, 0.935], ["O", 0.1291, 0.7936, 0.5736], ["O", 0.0942, 0.6012, 0.9828], ["Si", 0.6999, 0.0404, 0.5807], ["O", 0.7387, 0.7017, 0.4771], ["O", 0.4429, 0.5204, 0.9143], ["Si", 0.8319, 0.5587, 0.7623], ["O", 0.1583, 0.8514, 0.7182], ["O", 0.9497, 0.7231, 0.9418], ["O", 0.6173, 0.1239, 0.4443], ["O", 0.5697, 0.973, 0.5853], ["O", 0.8366, 0.7048, 0.7534], ["O", 0.8878, 0.2086, 0.9536], ["Si", 0.5711, 0.9831, 0.7197], ["In", 0.927, 0.8587, 0.8265], ["Si", 0.5931, 0.4473, 0.8028], ["O", 0.5689, 0.7472, 0.6268], ["O", 0.4786, 0.8431, 0.9643], ["O", 0.6364, 0.2152, 0.9685], ["O", 0.8525, 0.6509, 0.5875], ["In", 0.1042, 0.1188, 0.8298], ["O", 0.596, 0.4777, 0.853], ["In", 0.9602, 0.5392, 0.9312], ["O", 0.5897, 0.7097, 0.8915], ["Si", 0.3735, 0.3981, 0.9318], ["O", 0.1251, 0.8322, 0.4917], ["O", 0.1464, 0.0291, 0.5383], ["Si", 0.4135, 0.8414, 0.496], ["Si", 0.4461, 0.3299, 0.763], ["O", 0.6716, 0.5777, 0.6765], ["O", 0.4868, 0.3071, 0.7154], ["O", 0.8705, 0.4613, 0.6388], ["O", 0.3812, 0.37, 0.4486], ["Si", 0.558, 0.4704, 0.5645], ["O", 0.5438, 0.5026, 0.6146], ["O", 0.3755, 0.2934, 0.8953], ["Si", 0.728, 0.2642, 0.5322], ["O", 0.4298, 0.6205, 0.6819], ["O", 0.2562, 0.9364, 0.9572], ["O", 0.2622, 0.5819, 0.591], ["In", 0.4277, 0.9195, 0.6201], ["O", 0.1014, 0.9706, 0.7911], ["O", 0.9903, 0.458, 0.4852], ["Si", 0.4949, 0.7956, 0.8628], ["O", 0.6141, 0.1097, 0.697], ["O", 0.244, 0.4517, 0.9495], ["O", 0.2542, 0.2264, 0.6705], ["O", 0.3085, 0.2873, 0.7767], ["O", 0.423, 0.4767, 0.5435], ["O", 0.9278, 0.5091, 0.7985], ["Si", 0.8219, 0.8266, 0.7206], ["O", 0.7489, 0.2947, 0.481]]}, "structure_after_r2scan": {"lattice_angstrom": [[10.88, 0.0, 0.0], [0.0, 10.88, 0.0], [0.0, 0.0, 31.384]], "sites_fractional": [["Si", 0.9709, 0.9934, 0.4317], ["Si", 0.2819, 0.2647, 0.4353], ["Si", 0.0329, 0.5188, 0.4395], ["Si", 0.1879, 0.7653, 0.4508], ["Si", 0.5215, 0.0217, 0.4306], ["Si", 0.7162, 0.2367, 0.4352], ["Si", 0.4759, 0.4775, 0.4317], ["Si", 0.7843, 0.7737, 0.4338], ["Si", 0.1284, 0.3708, 0.395], ["Si", 0.3785, 0.1262, 0.389], ["Si", 0.1206, 0.8796, 0.3912], ["Si", 0.3829, 0.6096, 0.3841], ["Si", 0.6211, 0.3773, 0.388], ["Si", 0.8637, 0.1338, 0.3901], ["Si", 0.6309, 0.8726, 0.3921], ["Si", 0.8853, 0.6221, 0.3941], ["Si", 0.0005, 0.2518, 0.3486], ["Si", 0.2502, 0.0002, 0.3477], ["Si", 0.0013, 0.7486, 0.3476], ["Si", 0.2425, 0.4946, 0.3468], ["Si", 0.5001, 0.2502, 0.3452], ["Si", 0.7482, 0.0005, 0.3465], ["Si", 0.5025, 0.7523, 0.3477], ["Si", 0.754, 0.5038, 0.3485], ["Si", 0.125, 0.125, 0.3033], ["Si", 0.375, 0.375, 0.3033], ["Si", 0.125, 0.625, 0.3033], ["Si", 0.375, 0.875, 0.3033], ["Si", 0.625, 0.125, 0.3033], ["Si", 0.875, 0.375, 0.3033], ["Si", 0.625, 0.625, 0.3033], ["Si", 0.875, 0.875, 0.3033], ["Si", 0.0, 0.0, 0.26], ["Si", 0.25, 0.25, 0.26], ["Si", 0.0, 0.5, 0.26], ["Si", 0.25, 0.75, 0.26], ["Si", 0.5, 0.0, 0.26], ["Si", 0.75, 0.25, 0.26], ["Si", 0.5, 0.5, 0.26], ["Si", 0.75, 0.75, 0.26], ["Si", 0.125, 0.375, 0.2167], ["Si", 0.375, 0.125, 0.2167], ["Si", 0.125, 0.875, 0.2167], ["Si", 0.375, 0.625, 0.2167], ["Si", 0.625, 0.375, 0.2167], ["Si", 0.875, 0.125, 0.2167], ["Si", 0.625, 0.875, 0.2167], ["Si", 0.875, 0.625, 0.2167], ["Si", 0.0, 0.25, 0.1733], ["Si", 0.25, 0.0, 0.1733], ["Si", 0.0, 0.75, 0.1733], ["Si", 0.25, 0.5, 0.1733], ["Si", 0.5, 0.25, 0.1733], ["Si", 0.75, 0.0, 0.1733], ["Si", 0.5, 0.75, 0.1733], ["Si", 0.75, 0.5, 0.1733], ["Si", 0.125, 0.125, 0.13], ["Si", 0.375, 0.375, 0.13], ["Si", 0.125, 0.625, 0.13], ["Si", 0.375, 0.875, 0.13], ["Si", 0.625, 0.125, 0.13], ["Si", 0.875, 0.375, 0.13], ["Si", 0.625, 0.625, 0.13], ["Si", 0.875, 0.875, 0.13], ["Si", 0.0036, 0.9926, 0.0878], ["Si", 0.2533, 0.2461, 0.0841], ["Si", 0.9981, 0.5015, 0.0871], ["Si", 0.2523, 0.7484, 0.0845], ["Si", 0.4959, 0.0034, 0.0851], ["Si", 0.7512, 0.2532, 0.0877], ["Si", 0.4947, 0.5047, 0.0854], ["Si", 0.7526, 0.7484, 0.0886], ["Si", 0.1261, 0.3803, 0.0442], ["Si", 0.3804, 0.1276, 0.0359], ["Si", 0.1206, 0.865, 0.0414], ["Si", 0.3721, 0.6267, 0.0368], ["Si", 0.6364, 0.3899, 0.0463], ["Si", 0.869, 0.1143, 0.0486], ["Si", 0.6256, 0.8712, 0.0472], ["Si", 0.8762, 0.6297, 0.0438], ["Si", 0.9861, 0.1915, 0.9942], ["Si", 0.2153, 0.0147, 0.0001], ["Si", 0.9789, 0.7575, 0.9948], ["Si", 0.2199, 0.5127, 0.9973], ["Si", 0.5323, 0.2649, 0.0008], ["Si", 0.7726, 0.9673, 0.0053], ["Si", 0.5261, 0.7408, 0.0012], ["Si", 0.7326, 0.5345, 0.9992], ["O", 0.1386, 0.625, 0.4474], ["O", 0.4383, 0.068, 0.9246], ["O", 0.7145, 0.125, 0.5351], ["Si", 0.18, 0.8865, 0.5372], ["O", 0.1212, 0.3346, 0.7284], ["O", 0.3008, 0.3349, 0.5964], ["O", 0.5735, 0.899, 0.8339], ["O", 0.0723, 0.6375, 0.6325], ["Si", 0.7528, 0.1564, 0.9431], ["O", 0.8479, 0.7996, 0.6724], ["O", 0.4408, 0.6745, 0.8393], ["O", 0.2871, 0.7927, 0.6363], ["Si", 0.5737, 0.0416, 0.8156], ["O", 0.9958, 0.4535, 0.8784], ["Si", 0.9583, 0.5658, 0.6079], ["O", 0.0218, 0.0773, 0.4705], ["O", 0.3309, 0.0828, 0.6105], ["O", 0.3886, 0.862, 0.8885], ["O", 0.7441, 0.1404, 0.6187], ["O", 0.5746, 0.3075, 0.7941], ["O", 0.479, 0.1211, 0.844], ["O", 0.4593, 0.3666, 0.9724], ["O", 0.4582, 0.97, 0.474], ["O", 0.3309, 0.8732, 0.537], ["O", 0.9364, 0.0903, 0.8504], ["Si", 0.1829, 0.3747, 0.7725], ["O", 0.8519, 0.4811, 0.721], ["Si", 0.6185, 0.6483, 0.4992], ["O", 0.1081, 0.1097, 0.9827], ["O", 0.5258, 0.0313, 0.7669], ["O", 0.9374, 0.9239, 0.7397], ["Si", 0.1915, 0.7035, 0.6098], ["O", 0.8017, 0.4804, 0.9578], ["O", 0.8892, 0.8805, 0.9987], ["O", 0.5295, 0.7618, 0.5104], ["O", 0.7029, 0.5331, 0.7826], ["O", 0.0993, 0.1, 0.7169], ["O", 0.625, 0.6362, 0.9845], ["Si", 0.3438, 0.2203, 0.6278], ["Si", 0.9621, 0.4056, 0.8323], ["O", 0.8133, 0.9384, 0.577], ["In", 0.8812, 0.2633, 0.6173], ["O", 0.0211, 0.4706, 0.5742], ["O", 0.8504, 0.3229, 0.5566], ["In", 0.3366, 0.7852, 0.7026], ["O", 0.7374, 0.0133, 0.9567], ["O", 0.2485, 0.1116, 0.8723], ["O", 0.8476, 0.3067, 0.8307], ["Si", 0.1166, 0.1387, 0.5043], ["O", 0.0856, 0.3227, 0.8118], ["Si", 0.2969, 0.4577, 0.5666], ["O", 0.7136, 0.0939, 0.8173], ["O", 0.4716, 0.9279, 0.6911], ["Si", 0.8099, 0.1686, 0.8478], ["O", 0.2031, 0.4397, 0.5268], ["Si", 0.3866, 0.1485, 0.8837], ["O", 0.6141, 0.3399, 0.5524], ["O", 0.0339, 0.3291, 0.0051], ["Si", 0.0843, 0.9662, 0.7389], ["Si", 0.0573, 0.4055, 0.5295], ["O", 0.6964, 0.9005, 0.7293], ["O", 0.5517, 0.5531, 0.4669], ["Si", 0.5172, 0.5888, 0.8768], ["O", 0.4897, 0.2461, 0.6392], ["Si", 0.7735, 0.4718, 0.6775], ["O", 0.0579, 0.255, 0.5283], ["Si", 0.5797, 0.2511, 0.6794], ["O", 0.3358, 0.7652, 0.4606], ["In", 0.7657, 0.7954, 0.6136], ["O", 0.2347, 0.1876, 0.4769], ["O", 0.8781, 0.8845, 0.4482], ["Si", 0.1252, 0.227, 0.6911], ["Si", 0.5522, 0.6217, 0.6495], ["O", 0.7369, 0.1785, 0.8926], ["In", 0.3394, 0.6452, 0.7745], ["O", 0.2048, 0.5146, 0.7822], ["O", 0.0253, 0.2496, 0.6552], ["O", 0.4672, 0.4863, 0.778], ["O", 0.7024, 0.3393, 0.6737], ["O", 0.6502, 0.5763, 0.542], ["Si", 0.3942, 0.9274, 0.9354], ["O", 0.1328, 0.7983, 0.5745], ["O", 0.1007, 0.5929, 0.9833], ["Si", 0.7112, 0.0458, 0.5799], ["O", 0.7392, 0.705, 0.4771], ["O", 0.428, 0.5295, 0.9109], ["Si", 0.8373, 0.5651, 0.763], ["O", 0.1701, 0.8644, 0.7187], ["O", 0.9575, 0.7287, 0.9441], ["O", 0.6185, 0.1274, 0.4452], ["O", 0.5786, 0.9835, 0.5856], ["O", 0.841, 0.7105, 0.753], ["O", 0.8922, 0.2031, 0.9537], ["Si", 0.5805, 0.9911, 0.7199], ["In", 0.9431, 0.8691, 0.8274], ["Si", 0.5988, 0.4534, 0.8038], ["O", 0.5771, 0.7535, 0.6258], ["O", 0.4818, 0.8395, 0.9638], ["O", 0.6421, 0.2207, 0.9687], ["O", 0.862, 0.6553, 0.5876], ["In", 0.1127, 0.1302, 0.8308], ["O", 0.5956, 0.4832, 0.854], ["In", 0.9685, 0.5424, 0.9352], ["O", 0.5898, 0.7131, 0.8915], ["Si", 0.3788, 0.4011, 0.9317], ["O", 0.1277, 0.8325, 0.4922], ["O", 0.148, 0.0315, 0.5385], ["Si", 0.416, 0.8433, 0.4959], ["Si", 0.4518, 0.3364, 0.7639], ["O", 0.6806, 0.5857, 0.6755], ["O", 0.4913, 0.3132, 0.7162], ["O", 0.8781, 0.4672, 0.6396], ["O", 0.3827, 0.3711, 0.4496], ["Si", 0.5629, 0.4737, 0.5648], ["O", 0.5498, 0.5078, 0.6147], ["O", 0.3876, 0.2946, 0.8961], ["Si", 0.733, 0.2714, 0.5316], ["O", 0.4397, 0.628, 0.6819], ["O", 0.2617, 0.9384, 0.9575], ["O", 0.2676, 0.5878, 0.5904], ["In", 0.4363, 0.9263, 0.6197], ["O", 0.1096, 0.9844, 0.7908], ["O", 0.9942, 0.4626, 0.4861], ["Si", 0.5004, 0.8025, 0.8624], ["O", 0.6225, 0.1182, 0.6972], ["O", 0.2468, 0.4361, 0.9518], ["O", 0.2631, 0.2335, 0.6717], ["O", 0.3143, 0.2948, 0.7777], ["O", 0.4279, 0.4805, 0.5439], ["O", 0.9349, 0.5159, 0.7984], ["Si", 0.8303, 0.8329, 0.7206], ["O", 0.7498, 0.3014, 0.4802]]}, "definitions": "The barrier for holes is the channel's valence edge less the insulator's, and that for electrons is the insulator's conduction edge less the channel's. By our own rule, the glass's valence edge passes over one filled level for every 20 anions, which in oxides usually puts it 0.2 to 0.7 eV under the highest, and with nitrogen can put it further. Its conduction edge passes over up to as many empty levels that are spread over fewer than ten atoms.", "notes_on_the_results": {"why_null": "Most of this design's stacks have no gap, so charge can cross their interfaces and pin the line-up. The mean barriers are left null, as are those of each stack with no gap."}, "run_times": ["r²SCAN and HSE06 on the channel's crystal in our DFT code (8 atoms): 26 s on 16 vCPUs (Intel Xeon).", "melt, quench and vibrations of the glass with PET-MAD, 6 runs (116 atoms): 4,463 to 4,695 s each on 4 vCPUs (AMD EPYC).", "r²SCAN relaxation of the glass in our DFT code, 6 runs (116 atoms): 132 to 743 s each on 16 vCPUs (AMD EPYC, Intel Xeon).", "levels of the glass in our DFT code, once with HSE06 and twice with dielectric-dependent PBE0, 6 runs (116 atoms): 223 to 407 s each on 16 vCPUs (AMD EPYC).", "melt and quench of the insulator on the channel with PET-MAD, 10 runs (220 atoms): 550 to 1,349 s each on 16 vCPUs (AMD EPYC, Intel Xeon).", "r²SCAN relaxation of the stack in our DFT code, 10 runs (220 atoms): 84 to 249 s each on 16 vCPUs (AMD EPYC, Intel Xeon)."]}